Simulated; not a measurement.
{"formula": "ScZn2Al", "space_group": "Cmcm", "property": "orbital make-up of the electronic states", "method": {"name": "r²SCAN, with Löwdin's projections of the states", "program": "our DFT code", "known_error": "In our tests on 61 crystals, our DFT code and VASP agreed within 0.05 eV on a centre and 1 point on a share nine times in ten, but another choice of orbitals often changes a share by 10 to 60% of itself, and typically moves a centre by 0.1 eV, or by 0.3 for an early metal's d and 0.7 for a metal's p."}, "notes": ["Our DFT code projects the states on free atoms' orbitals, made orthogonal by Löwdin's method, and our own script averages over energy, so counts and shares are approximate.", "A shell's centre is the mean energy of the middle 80% of its filled states, over all its element's atoms, and its marks are the means around their 10% and 90% points. Its count includes its share of the bonds, so a formally empty shell has one too.", "In our tests against measurement (in arXiv:1505.05245 and arXiv:2007.11150), r²SCAN put the d states of Zn and Cd 1.6 to 3.2 eV too high.", "Energies are from the Fermi level, and states are counted down to −17 eV. A shell may have gaps between its marks, so its centre is a mean and needn't be a level. Weight in a distant band can pull a mark far out, and the centre too.", "Densities of states are of both spins, and are converged to about 5%, except beside narrow peaks and in dips. Those at the Fermi level are averaged over about 0.1 eV, so beside a steep edge they take in its tail.", "The rest of the states lies in shells that aren't named, such as most elements' outer s, or in no orbital, as between the atoms. Most metals' empty p shells aren't projected on, so their neighbours' counts and shares take in part of that weight.", "The d shell of Sc is wide enough to take in part of the neighbours' states, so its weight in the filled states and at the Fermi level can be too high."], "values": {"filled_shells": {"Sc 3d": {"electrons_per_atom": 2.3, "centre_eV": -1.8, "lower_mark_eV": -5.4, "upper_mark_eV": -0.3}, "Zn 3d": {"electrons_per_atom": 9.9, "centre_eV": -7.62, "lower_mark_eV": -8.0, "upper_mark_eV": -7.3}, "Al 3p": {"electrons_per_atom": 3.0, "centre_eV": -3.21, "lower_mark_eV": -7.4, "upper_mark_eV": -0.7}}, "states_at_the_fermi_level_per_eV_per_atom": 0.4, "mean_states_per_eV_per_atom_in_ranges_from_the_fermi_level": {"−1.5 to 0 eV": 0.44, "−0.3 to 0 eV": 0.39, "0 to 0.3 eV": 0.37, "0 to 1.5 eV": 0.41}, "shares_at_the_fermi_level_percent": {"Sc 3d": 53, "Al 3p": 19, "Zn 3d": 2, "the rest": 26}, "states_at_the_fermi_level_per_eV_per_atom_of_its_element": {"Sc 3d": 0.85, "Zn 3d": 0.013, "Al 3p": 0.3}}, "structure": {"cell": {"a": 5.916, "b": 10.062, "c": 4.405}, "sites": [["Sc", "4c", 0, 0.1586, 0.25], ["Zn", "8g", 0.2352, 0.4144, 0.25], ["Al", "4c", 0, 0.6592, 0.25]], "relaxed_in": "r²SCAN", "starting_structure": "a calculated one from the Open Quantum Materials Database"}, "ground_state": {"method": "r²SCAN", "program": "our DFT code", "energy_above_hull_meV_per_atom": 46, "magnetic_order": "none"}, "notes_on_the_results": {"notes": ["Within 1.5 eV of the Fermi level the density of states, per eV and atom and averaged over about 0.1 eV, is highest (0.49) at +1.10 eV. Within 1.5 eV of the Fermi level it is lowest (0.31) at +1.45 eV."]}, "run_times": {"this_property": ["Our DFT code, r²SCAN single point with density of states (8 atoms, 392 k-points, 2,535-point k-mesh for the density of states): 14 s on 16 vCPUs (AMD EPYC)."]}}